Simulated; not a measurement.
{"formula": "La2SF4", "space_group": "R-3m", "property": "dielectric response", "method": {"name": "r²SCAN perturbation theory, at 0 K", "program": "dft", "known_error": "In our tests against measurements, in r²SCAN, electronic permittivities of main-group and closed-shell compounds were typically 4% too high (65 crystals), and static ones under 20 were 4% off (85, mostly measured at room temperature)."}, "notes": ["The indices and the reflectance, at normal incidence, hold well below the gap and above the vibrations, and the polarisability is by Clausius and Mossotti's relation. A single permittivity is a mean over directions, and the single index and the reflectance follow from the mean electronic permittivity. The principal indices are listed lowest first, and the birefringence is their spread.", "Tensors have x along a and y in the plane of a and b, and a Born tensor is that of the atom at its site's listed position, with a row for each direction of the field. An element's sites are numbered in the structure's order.", "The listed frequencies are harmonic, at Γ and transverse, with each degenerate set given once. Stability away from Γ wasn't calculated.", "The remaining notes are on the crystal's structure and ground state.", "The gap of a halide in r²SCAN is typically 25 to 35% too narrow, by our tests."], "structure": {"cell": {"a": 4.16, "c": 22.676}, "sites": [["La", "6c", 0, 0, 0.2455], ["S", "3a", 0, 0, 0], ["F", "6c", 0, 0, 0.1386], ["F", "6c", 0, 0, 0.429]], "relaxed_in": "r²SCAN", "starting_structure": "a calculated one, made by putting other elements into a structure from the Materials Project or the Crystallography Open Database and relaxing it with the learned potential PET-OMat"}, "values": {"static_permittivity": 16.2, "electronic_permittivity": 3.84, "ionic_permittivity": 12.3, "refractive_index": 1.96, "principal_refractive_indices": [1.916, 1.979, 1.979], "birefringence": 0.063, "reflectance_below_the_gap": 0.105, "electronic_polarisability_Å3_per_formula_unit": 13.1, "static_permittivity_tensor": [[15.8, 0, 0], [0, 15.8, 0], [0, 0, 16.8]], "electronic_permittivity_tensor": [[3.92, 0, 0], [0, 3.92, 0], [0, 0, 3.67]], "born_charges_e": [{"site": "La", "mean": 4.23, "tensor": [[4.31, 0, 0], [0, 4.31, 0], [0, 0, 4.08]]}, {"site": "S", "mean": -2.21, "tensor": [[-2.36, 0, 0], [0, -2.36, 0], [0, 0, -1.92]]}, {"site": "F1", "mean": -1.54, "tensor": [[-1.18, 0, 0], [0, -1.18, 0], [0, 0, -2.27]]}, {"site": "F2", "mean": -1.58, "tensor": [[-1.95, 0, 0], [0, -1.95, 0], [0, 0, -0.85]]}], "infrared_active_frequencies_cm-1": [143, 159, 181, 230, 350, 360], "permittivity_that_each_adds": [3.32, 2.69, 4.77, 0.83, 0.24, 0.48], "other_optical_frequencies_cm-1": [78, 146, 243, 248, 307, 365], "highest_polar_longitudinal_frequency_cm-1": 429}, "ground_state": {"method": "r²SCAN", "program": "dft", "energy_above_hull_meV_per_atom": 0, "magnetic_order": "none"}, "notes_on_the_results": {"notes": ["Of the 12.3 that the ions add to the mean permittivity, 4.77 comes from the vibration at 181 cm⁻¹ (kinetic energy 82% F and 18% La), 3.32 from that at 143 cm⁻¹ (67% F, 22% La and 11% S) and 2.69 from that at 159 cm⁻¹ (90% S). The polar vibrations' mean frequency, weighted by what each adds and taken over inverse squares, is 168 cm⁻¹.", "The lowest optical vibration's kinetic energy is 93% La, and the highest one's 97% F.", "The structure's symmetry forbids piezoelectricity."]}, "run_times": {"this_property": ["r²SCAN DFPT Γ-point phonons, permittivity and Born charges with their ground state (7 atoms, 100 k-points, further k-points of its own for the field's response): 16 s on 4 vCPUs (AMD EPYC)."]}}